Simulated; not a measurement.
{"formula": "Sr2(NO3)(OH)3", "space_group": "P-62m", "property": "point defect", "of": {"defect": "interstitial O"}, "method": {"name": "HSE06 supercell at one k-point, with the atoms held where r²SCAN left them after a search in PBEsol, and corrected for its size", "program": "VASP 6.6.1, with our DFT code for the band gap and the permittivities, and pydefect 0.10.1 for the correction"}, "notes": ["Charges from +2 to −2 were calculated, in a supercell of 72 atoms whose images lie 9.7 Å apart. There, at one mean-value k-point, away from Γ, VASP relaxed 16 defect structures with PBEsol, and then, with r²SCAN, the best at each charge that the defect held. A relaxation stops, often at its first step in the second functional, once it is predicted to gain under 4 meV more in the first or 8 meV in the second, and that gain is counted. One that runs out of steps may have up to 50 meV left. The size correction (after Kumagai and Oba) uses a static permittivity of 7.8 to 8.8 by axis.", "Each charge's spin was chosen at a k-point that splits degenerate levels, and in PBEsol unless another came close there, so a higher one may be the true one. Only its likeliest places were calculated, so a lower one may have been missed. Only the nearest neighbours are listed, so longer bonds may be left out.", "The remaining notes are on the crystal's structure and ground state.", "The gap in r²SCAN is typically 20 to 30% too narrow, by our tests."], "caution": "Some of these results are doubtful; see the notes after them.", "structure": {"cell": {"a": 6.596, "c": 3.555}, "sites": [["Sr", "2c", "1/3", "2/3", 0], ["N", "1a", 0, 0, 0], ["H", "3g", 0.3082, 0, 0.5], ["O", "3f", 0.8102, 0, 0], ["O", "3g", 0.4543, 0, 0.5]], "relaxed_in": "r²SCAN", "starting_structure": "a measured one from the Crystallography Open Database"}, "values": {"host_band_gap_eV": 4.74, "transition_levels": [{"charges": "+1/0", "above_valence_band_eV": 1.0, "below_conduction_band_eV": 3.75}, {"charges": "0/-2", "above_valence_band_eV": 3.56, "below_conduction_band_eV": 1.18}]}, "ground_state": {"method": "r²SCAN", "program": "our DFT code", "energy_above_hull_meV_per_atom": 0, "magnetic_order": "none"}, "notes_on_the_results": {"notes": ["VASP then ran HSE06 on four of the defect's structures and on the perfect cell, with the atoms held. Those are the states that were stable in r²SCAN or might become so, and the hybrid hasn't tested any other charge. The valence-band top is the perfect cell's highest level, moved by r²SCAN's step from its k-point to the true top, and the gap of 4.7 eV is HSE06's by our DFT code.", "As the Fermi level rises through the gap, the defect's charge goes from +1 to 0, then −2. (+1/0) lies 1.00 eV above the valence-band top and 3.75 eV below the conduction-band bottom. (0/−2) lies 3.56 eV above the valence-band top and 1.18 eV below the conduction-band bottom. It takes more than one electron at once (negative U), and there the charge −1 lies 0.46 eV higher.", "Counting from the valence-band top, the study from r²SCAN's energies, in the same gap, has (+1/0) at 1.06 eV; (0/−2) at 3.46 eV.", "At a charge of −2, it has 1 N at 1.36 Å. At a charge of 0, it has 1 H at 0.98 Å, and one H atom has moved 0.7 Å away from it. At a charge of +1, with one unpaired electron and 89% of the atoms' spin on two O, it has 1 H at 1.06 Å, and one H atom has moved 0.7 Å away from it.", "At a charge of +1, HSE06 leaves a force of 1.5 eV/Å, net of any in the perfect cell, on an atom, so that state might gain up to some tenths of an eV by relaxing.", "In the study in r²SCAN, the last electron at a charge of −2 is bound hardly more deeply, if at all, than one that traps itself in the perfect crystal, which gains 1.23 eV with its self-interaction avoided. So it may belong or pass to the host, and that charge may not be stable. HSE06 often makes so wide a gap too narrow, by a few tenths of an eV or, in the widest, by over 2 eV, so levels may lie further from one edge or both than is given, and one just inside the true gap may be missed."], "on_the_method": {"known_error": "This sort of defect wasn't checked systematically, but donors' levels deeper than 0.1 eV were 0.3 eV from measured ones on average, and anion vacancies' 0.5 eV."}}, "run_times": {"this_property": ["Our DFT code, r²SCAN single point (12 atoms, 112 k-points): 6 s on 4 vCPUs (AMD EPYC).", "Our DFT code, HSE06 single point with band energies (12 atoms, 54 k-points, bands at 2 k-points): 23 s on 16 vCPUs (AMD EPYC).", "Our DFT code, r²SCAN single point with band energies (12 atoms, 200 k-points, bands at 4 k-points): 7 s on 4 vCPUs (AMD EPYC).", "Our DFT code, r²SCAN DFPT Γ-point phonons, permittivity and Born charges with their ground state (12 atoms, 112 k-points, further k-points of its own for the field's response): 17 s on 16 vCPUs (AMD EPYC).", "pydefect, finite-size charge corrections, 20 runs: 2 to 3 s each on 4 vCPUs, summing to 45 s.", "Its runs, timed or not, include those on the perfect crystal, and the semilocal search for the defect's structures."]}}